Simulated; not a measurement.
{"formula": "Sr6TeSe5", "space_group": "C2/m", "property": "lattice thermal conductivity", "of": {"temperature_K": 600}, "method": {"name": "the phonons' Boltzmann equation with three-phonon, four-phonon and isotope scattering, and wave-like tunnelling between branches, on forces from r²SCAN+rVV10", "program": "The DFT code, phono3py 4.13 and FourPhonon 1.3, with our own scripts for the force constants", "known_error": "In our test of r²SCAN near 300 K on 44 crystals that are bonded in three dimensions, it lay typically 13% above single crystals' measured values and 50% above polycrystals', and one in ten was off by a factor of 2."}, "notes": ["Te and Se are ordered here on sites with like surroundings, over which a real sample may mix them at random. The conductivity is the ordered model's. Scattering by disorder is left out, so the disordered alloy's may be several times lower, above all where it mixes unlike masses.", "The conductivity is a mean over directions, for the perfect lattice as it is at 0 K, whether or not that survives to this temperature.", "The force constants were fitted to the forces in 118 randomly displaced supercells, with Born charges found by perturbation theory with r²SCAN.", "The strongest bonds set the cubic forces' share, which says little of a loosely held atom.", "The carriers' medians are weighted by the heat that each mode carries, and that of the free path needn't be the product of the other two. These medians follow whichever modes still carry the heat, so more scattering can raise them.", "Branches are counted from the lowest at each wavevector.", "The phonons' mesh has 810 wavevectors, and a listed mode's share of the heat is that of all its equivalent wavevectors together. The modes nearest Γ also stand for the longer waves that the mesh misses, so their shares, and those of the lowest frequencies, depend on the mesh. The four-phonon rates are sampled at random, so the lifetime and share of a mode that is scattered mostly that way can be far off.", "Tunnelling between branches is in the conductivity, and is left out of the shares of the heat and of the medians.", "This cell is nearly made up of copies of a smaller one, whose branches it folds together, so tunnelling's share isn't settled. In our test, on structures that a learned potential relaxed and with its forces, practically pure MgO, Si and AlN in cells of 16 to 64 atoms got 11 to 25% less conductivity than in their own cells, and up to 22% of it counted as tunnelling, against under 1%.", "An element's sites are numbered in the order in which the structure lists them.", "Wavevectors q are in the reciprocal axes of the conventional cell. After ≡ comes the shortest equivalent one.", "The values leave out spin–orbit coupling.", "The remaining notes are on the crystal's structure and ground state.", "The gap in r²SCAN+rVV10 is typically 20 to 30% too narrow, by our tests.", "With spin–orbit coupling a gap in r²SCAN+rVV10 is usually too narrow, so it needn't be nearer the real one than the gap without."], "values": {"conductivity_W_per_m_K": 3.5, "conductivity_by_axis_W_per_m_K": {"a": 3.6, "b": 3.3, "c": 3.6}, "principal_conductivities_W_per_m_K": [3.3, 3.4, 3.7], "isotopically_pure_conductivity_W_per_m_K": 3.5, "conductivity_in_100_nm_grains_W_per_m_K": 2.7, "conductivity_by_axis_within_one_100_nm_grain_W_per_m_K": {"a": 2.8, "b": 2.5, "c": 2.8}, "frequency_below_which_heat_is_carried_in_100_nm_grains_cm-1": {"50%": 64, "90%": 111}, "percent_of_heat_by_the_lowest_three_branches_in_100_nm_grains": 53, "lattice_thermal_diffusivity_mm2_per_s": 2.6, "isochoric_heat_capacity_MJ_per_m3_K": 1.31, "heat_carriers": {"median_free_path_nm": 17, "median_speed_km_per_s": 2.1, "median_lifetime_ps": 7.8, "percent_of_heat_capacity_that_carries_half_the_heat": 3.2}, "frequency_below_which_heat_is_carried_cm-1": {"50%": 54, "90%": 106}, "percent_of_heat_by_frequency_cm-1": {"0 to 20": 12, "20 to 40": 22, "40 to 60": 23, "60 to 80": 19, "80 to 100": 12, "100 to 120": 7, "over 120": 5}, "percent_of_heat_by_branch": {"1": 31, "2": 16, "3": 16, "4": 3, "5": 4, "6": 3, "7 to 36": 26}, "modes_that_carry_the_most_heat": [{"branch": 1, "at": "q = (0, 1/5, 0)", "equivalent_wavevectors": 2, "frequency_cm-1": 11, "speed_km_per_s": 2.1, "lifetime_ps": 310, "percent_of_heat": 2.3}, {"branch": 2, "at": "q = (1/9, 0, −1/9)", "equivalent_wavevectors": 2, "frequency_cm-1": 13, "speed_km_per_s": 2.1, "lifetime_ps": 250, "percent_of_heat": 1.8}, {"branch": 1, "at": "q = (1/9, 0, −1/9)", "equivalent_wavevectors": 2, "frequency_cm-1": 12, "speed_km_per_s": 2.1, "lifetime_ps": 250, "percent_of_heat": 1.8}, {"branch": 3, "at": "q = (0, 0, 1/9)", "equivalent_wavevectors": 2, "frequency_cm-1": 20, "speed_km_per_s": 4.0, "lifetime_ps": 63, "percent_of_heat": 1.6}, {"branch": 1, "at": "q = (0, 1/5, 1/9)", "equivalent_wavevectors": 4, "frequency_cm-1": 15, "speed_km_per_s": 2.2, "lifetime_ps": 120, "percent_of_heat": 1.5}, {"branch": 1, "at": "q = (1/9, 1/5, 0)", "equivalent_wavevectors": 4, "frequency_cm-1": 15, "speed_km_per_s": 2.2, "lifetime_ps": 110, "percent_of_heat": 1.5}, {"branch": 3, "at": "q = (1/9, 0, 0)", "equivalent_wavevectors": 2, "frequency_cm-1": 20, "speed_km_per_s": 4.0, "lifetime_ps": 58, "percent_of_heat": 1.4}, {"branch": 1, "at": "q = (1/9, 1/5, 1/9)", "equivalent_wavevectors": 4, "frequency_cm-1": 20, "speed_km_per_s": 2.0, "lifetime_ps": 110, "percent_of_heat": 1.1}], "heat_capacity_weighted_anharmonic_linewidth_percent_of_frequency": 2.1, "that_linewidth_without_four_phonon_scattering_percent": 0.9, "cubic_forces_at_classical_thermal_displacements_percent_of_harmonic": 27, "four_phonon_percent_of_heat_carrying_phonons_scattering": 19, "tunnelling_percent_of_conductivity": null}, "structure": {"cell": {"a": 7.737, "b": 13.398, "c": 7.733, "beta": 109.5}, "sites": [["Sr", "4i", 0.2582, 0, 0.7443], ["Sr", "8j", 0.2432, 0.3281, 0.7456], ["Te", "2a", 0, 0, 0], ["Se", "2d", 0, 0.5, 0.5], ["Se", "4g", 0, 0.3333, 0], ["Se", "4h", 0, 0.1649, 0.5]], "relaxed_in": "r²SCAN+rVV10", "starting_structure": "a calculated one from the Alexandria database"}, "ground_state": {"method": "r²SCAN+rVV10", "program": "dft", "energy_above_hull_meV_per_atom": 13, "magnetic_order": "none"}, "notes_on_the_results": {"notes": ["The direction of the lowest principal value lies along b.", "The conductivity would be 38% higher without four-phonon scattering, and 1% lower in the relaxation-time approximation.", "Our own correction for the longest sound waves, which phono3py's mesh samples poorly, gives 7% of the conductivity.", "The grains' walls are taken to scatter every phonon. The conductivity in grains includes 0.38 W/(m K) of tunnelling, which was calculated again with the walls' scattering added to the modes' widths. The values by axis within one grain include tunnelling.", "Tunnelling isn't calculated again for the mean values without four-phonon scattering and with one isotope of each element, but is held at 0.38 W/(m K).", "By the fitted force constants, the lowest optical mode at Γ is 80 cm⁻¹, with 48% of its kinetic energy on Sr (29% on Sr2 and 18% on Sr1) and 43% on Te; and the lowest mode of the waves that double the cell, at the zone-boundary point q = (1, 0, 0) ≡ (0, 1, 0), is 50 cm⁻¹, with 45% of its kinetic energy on Sr (33% on Sr1 and 11% on Sr2), 30% on Te and 25% on Se (13% on Se1). A mode can be low because its atoms are heavy, so these shares needn't show which atom is held most loosely.", "A separate calculation of its harmonic spectrum, by frozen waves, found no imaginary mode at its own wavevectors."]}, "run_times": {"this_property": ["Drawing of randomly displaced supercells: 2 s on 4 vCPUs (AMD EPYC).", "r²SCAN+rVV10 single point, 122 runs: from 8 s (36 atoms, 6 k-points) to 39 s (60 atoms, 12 k-points) on 16 vCPUs (AMD EPYC), summing to 36 min.", "r²SCAN DFPT permittivity and Born charges with their ground state (12 atoms, 36 k-points, further k-points of its own for the field's response): 36 s on 16 vCPUs (AMD EPYC).", "phono3py and FourPhonon, phonon Boltzmann transport with three-phonon scattering and randomly sampled four-phonon processes, after a fit of force constants to given forces (12 atoms, 810 three-phonon q-points): 6.4 min on 16 vCPUs (Intel Xeon).", "Together these used 11 vCPU-hours."]}}